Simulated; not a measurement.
{"formula": "RhAu6Zn12", "space_group": "R-3m", "property": "relaxed structure and formation energy", "method": {"name": "r²SCAN", "program": "dft", "known_error": "On alloys and other crystals with few anions or none in our tests, it missed measured formation enthalpies by 0.05 eV per atom and volumes by 1.5% on average. Its competing phases and elements may have used any of our builds. Put on one zero, their energies agreed within 0.13 meV per atom in nine of ten, but about one magnetic run in fifty ended in another state."}, "notes": ["A learned potential took the relaxation's first steps, and DFT finished it. No distortion of lower symmetry was looked for, except any that an order of spins or orbitals brings, so the crystal may be unstable against one.", "The values with spin–orbit coupling rest on a further run, with no atom moved. All the others leave it out.", "The hull is built from a list of measured and predicted phases of these elements, in the same method. Most of those were relaxed by a learned potential and then loosely by DFT, which in a few left the potential's cell as it was.", "In our tests the cohesive energies of 22 transition metals missed by 0.4 eV per atom on average, and a compound carries its elements' errors in proportion.", "The states at the Fermi level are averaged over about 0.1 eV.", "A label such as Zn1 counts that element's sites, in the structure's order.", "The formation energy is relative to fcc Rh, fcc Au and hcp Zn.", "Our list of phases has no other structure of this formula, so none was compared."], "values": {"formation_energy_eV_per_atom": -0.157, "energy_above_hull_meV_per_atom": 91, "cohesive_energy_eV_per_atom": 2.45, "band_gap_eV": 0.0, "states_at_fermi_level_per_eV_per_atom": 0.19, "unenhanced_sommerfeld_coefficient_mJ_per_K2_per_mol_of_atoms": 0.45, "density_g_per_cm3": 11.21, "volume_Å3_per_atom": 16.13, "magnetic_order": "none", "formation_energy_with_spin_orbit_eV_per_atom": -0.163, "band_gap_with_spin_orbit_eV": 0.0, "states_at_fermi_level_with_spin_orbit_per_eV_per_atom": 0.19, "dimensions_of_bonding": 3, "is_polar": false, "nearest_neighbours_Å": {"Rh–Zn": 2.52, "Au–Zn": 2.59}, "neighbours": {"Rh": "6 Zn at 2.52 Å and 6 Au at 2.84 Å [icosahedron]", "Au": "7 Zn at 2.59 to 2.81 Å, 1 Rh at 2.84 Å and 2 Au at 3.03 Å", "Zn1": "1 Rh at 2.52 Å, 4 Au (1 at 2.59, 2 at 2.76 and 1 at 2.81 Å) and 5 Zn (1 at 2.64, 2 at 2.74 and 2 at 2.76 Å)", "Zn2": "3 Au at 2.63 Å and 7 Zn at 2.66 to 2.99 Å"}, "lowest_mixture_of_other_formulas": [{"formula": "Au2Zn3", "space_group": "Cmcm", "share_of_atoms": 0.789, "formation_energy_eV_per_atom": -0.211, "structure_is_from": "Alexandria"}, {"formula": "RhZn3", "space_group": "I4/mmm", "share_of_atoms": 0.21, "formation_energy_eV_per_atom": -0.386, "structure_is_from": "Alexandria"}], "energy_above_that_mixture_meV_per_atom": 91}, "structure": {"cell": {"a": 10.051, "c": 10.509}, "sites": [["Rh", "3a", 0, 0, 0], ["Au", "18h", 0.1596, 0.8404, 0.0575], ["Zn", "18h", 0.0917, 0.9083, 0.8147], ["Zn", "18h", 0.099, 0.901, 0.392]], "relaxed_in": "r²SCAN", "before_relaxation": {"source": "a calculated one from the Alexandria database", "space_group": "R-3m", "cell": {"a": 10.16, "c": 10.697}, "sites": [["Rh", "3a", 0, 0, 0], ["Au", "18h", 0.1594, 0.8406, 0.0572], ["Zn", "18h", 0.0916, 0.9084, 0.8143], ["Zn", "18h", 0.0992, 0.9008, 0.3926]]}}, "notes_on_the_results": {"notes": ["No lower state came from starting with parallel or opposed spins."]}, "run_times": {"relaxation_and_ground_state": ["The learned potential PET-MAD, first guess at the structure, which DFT may not use (19 atoms): 14 s on 4 vCPUs (AMD EPYC).", "r²SCAN single point, 2 runs (19 atoms): 26 s (128 k-points, light settings) and 60 s (54 k-points, spin-polarised) on 4 vCPUs (Intel Xeon).", "r²SCAN single point, 6 runs: from 6 s (19 atoms, 128 k-points, spin-polarised, light settings) to 35 s (38 atoms, 64 k-points, spin-polarised, light settings) on 16 vCPUs, summing to 1.8 min.", "r²SCAN relaxation, 2 runs (19 atoms): 21 s (275 k-points, 5 steps) and 48 s (128 k-points, 6 steps) on 16 vCPUs (Intel Xeon).", "r²SCAN single point with band energies (19 atoms, 160 k-points, bands at 94 k-points): 25 s on 16 vCPUs (Intel Xeon).", "r²SCAN single point with density of states (19 atoms, 80 k-points, 640-point k-mesh for the density of states): 17 s on 16 vCPUs (Intel Xeon).", "r²SCAN+SOC single point with density of states (19 atoms, 80 k-points, 640-point k-mesh for the density of states): 1.9 min on 16 vCPUs (Intel Xeon).", "Together these used 95 vCPU-minutes."]}}